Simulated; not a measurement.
{"material": "La₃S₄ on Cd₂SeTe(001)", "family": "metallic compounds on III–V and II–VI semiconductors", "design": {"semiconductor": "Cd2SeTe", "face": "(001)", "contact": "La3S4"}, "name": "La₃S₄ on Cd₂SeTe(001)", "semiconductor": "Cd2SeTe", "semiconductor_face": "(001)", "contact": "La3S4", "contact_structure": "relaxed from COD 1539565", "contact_space_group": "I-43d", "spin": "none, so any magnetic order is left out", "terminating_element": null, "segregated_element": null, "method": "Periodic cells of alternating semiconductor and contact, each with two interfaces and its own orientation of the contact, which takes the strain. The learned potential PET-MAD chose each cell's endings and arrangement. Our DFT code then relaxed all but the semiconductor's middle in r²SCAN (PAW, 480 eV). A barrier joins r²SCAN's Fermi level to the bulk's HSE06 band edges through the electrostatic potential in that middle, with spin–orbit coupling in the valence edge. It and the interface energy are means of the cell's two interfaces. The interface energy is against the bulk semiconductor and the strained contact, whose strain energy is the learned potential's, at the chemical potentials given, which are in the middle of any range that is left free, and against the pure element for any added atoms. That with no reservoir has each cell at the potentials that favour it least, of those that the two crystals allow with the difference between the two mixed elements held as given. A relaxation has settled once its forces are under 0.12 eV/Å and the next step promises under 0.03 eV, or once they are under 0.35 eV/Å and two steps have gained under 0.03 eV.", "check_against_measurements": {"summary": "This method failed its comparison with measurements on such contacts. Against 47 published barriers of cleanly laid contacts on III–V crystals, nearly all pure metals and two on an antimony-covered face, it was 0.30 eV off (root mean square), and 0.19 eV too low on average. The difference between two contacts on one crystal was 0.22 eV off, which is worse than the 0.17 eV of predicting none, though the difference between two semiconductors under one metal did beat that. These compounds, the ordered alloys and interface energies are unchecked. So these values are this method's, and aren't known to be a real contact's.", "properties": {}}, "notes": ["every interface is clean and at 0 K; the search lets the outer 3 to 4 Å of each crystal mix, which for a reactive metal can take up most or all of the contact, as that may be only 11 Å thick", "the search is short and can miss the lowest arrangement, and the barriers have no image lowering or band bending", "the k-mesh is shifted to leave out the zone's centre, so states at a band's very edge aren't sampled; a negative barrier means that the Fermi level lies in the band, and its size is rough", "VASP supplied the band edges' small steps from the k-mesh to the true extrema, and the spin–orbit shift", "the two mixed elements' chemical potentials differ as the energies of formation of CdSe and CdTe do, or as nearly as the contact allows", "Cd₂SeTe is an ordered crystal, which stands for the alloy with equal parts", "a parent compound's calculated gap is 0.2 to 0.4 eV too narrow, so this crystal's is probably narrower than the real alloy's", "the comparison with measurements above has no II–VI crystal; in a separate one, electron barriers on ZnS, ZnTe and CdTe were nearly 0.4 eV too low"], "caution": "Some of these results are doubtful; see the notes after them.", "electron_barrier_eV": -0.32, "hole_barrier_eV": 1.41, "hse06_band_gap_eV": 1.1, "interface_energy_J_per_m2": -0.18, "interface_energy_with_no_reservoir_J_per_m2": 0.88, "values_are": "means over the cells", "cells_without_a_result": 0, "barrier_standard_error_eV": 0.14, "barrier_standard_error_is": "from the 0.14 eV by which such a contact's cells usually scatter", "chemical_potentials_against_the_elements_eV": {"Cd": -0.55, "Se": -0.95, "Te": -0.55, "La": -2.89, "S": -2.16}, "cells": [{"contact_face": "(100)", "contact_strains_percent": [2.8, 2.8], "area_angstrom2": 81.0, "formula": "Cd36La23S27Se21Te20", "electron_barrier_eV": -0.32, "hole_barrier_eV": 1.41, "interface_energy_J_per_m2": -0.18, "k_mesh": [4, 4, 1], "largest_force_eV_per_angstrom": 0.102, "relaxation_settled": true, "thickest_mixed_layer_angstrom": 1.3, "contact_atoms": 50, "contact_atoms_over_3.6_angstrom_from_the_semiconductors": 35, "structure_from_the_learned_potential": {"lattice_angstrom": [[9.0, 0.0, 0.0], [0.0, 9.002, 0.0], [2.808, -1.825, 46.449]], "species": ["La", "S", "S", "La", "La", "S", "S", "La", "S", "S", "La", "La", "Se", "Se", "Se", "Se", "La", "Se", "Cd", "Cd", "Cd", "Cd", "Te", "Te", "Te", "Te", "Cd", "Cd", "Cd", "Cd", "Se", "Se", "Se", "Se", "Cd", "Cd", "Cd", "Cd", "Te", "Te", "Te", "Te", "Cd", "Cd", "Cd", "Cd", "Se", "Se", "Se", "Se", "Cd", "Cd", "Cd", "Cd", "Te", "Te", "Te", "Te", "Cd", "Cd", "Cd", "Cd", "Se", "Se", "Se", "Se", "Cd", "Cd", "Cd", "Cd", "Te", "Te", "Te", "Te", "Cd", "Cd", "Cd", "Cd", "Se", "Se", "Se", "Se", "Cd", "Cd", "Cd", "Te", "Cd", "Te", "Te", "La", "Te", "S", "La", "S", "S", "La", "La", "S", "S", "La", "S", "S", "La", "La", "S", "S", "La", "S", "S", "La", "La", "S", "S", "La", "S", "S", "La", "La", "S", "S", "La", "S", "S", "La", "La", "S", "S"], "cartesian_positions_angstrom": [[2.511, 4.297, -19.361], [5.42, 4.926, -18.871], [8.634, 3.678, -18.851], [6.003, 1.977, -18.15], [8.019, 6.609, -18.128], [8.677, 0.36, -17.797], [5.251, 8.221, -17.786], [2.415, 8.776, -17.102], [1.862, 5.893, -17.025], [3.358, 2.635, -16.866], [4.655, 5.332, -15.978], [0.533, 3.619, -15.784], [6.604, 2.756, -15.342], [7.532, 6.054, -15.31], [3.906, 7.819, -14.559], [1.206, 1.05, -14.396], [4.196, 1.684, -14.089], [2.662, 4.369, -13.754], [7.654, 0.965, -13.392], [6.712, 7.478, -13.053], [2.54, 6.764, -12.434], [1.811, 2.585, -11.848], [0.06, 6.843, -11.174], [4.882, 6.685, -10.921], [4.403, 2.129, -10.924], [8.33, 2.364, -10.831], [0.0, 0.016, -9.357], [-0.014, 4.712, -9.308], [4.548, 4.451, -9.252], [4.514, 8.871, -9.199], [6.778, 8.992, -7.778], [6.771, 4.511, -7.769], [2.222, -0.005, -7.826], [2.248, 4.504, -7.85], [6.75, 6.751, -6.324], [6.75, 2.25, -6.324], [2.25, 6.751, -6.324], [2.25, 2.25, -6.324], [0.0, 6.751, -4.631], [0.0, 2.25, -4.631], [4.5, 6.751, -4.631], [4.5, 2.25, -4.631], [0.0, 0.0, -2.94], [0.0, 4.501, -2.94], [4.5, 0.0, -2.94], [4.5, 4.501, -2.94], [6.75, 9.002, -1.47], [6.75, 4.501, -1.47], [2.25, 0.0, -1.47], [2.25, 4.501, -1.47], [6.75, 6.751, 0.0], [6.75, 2.25, 0.0], [2.25, 6.751, 0.0], [2.25, 2.25, 0.0], [0.0, 6.751, 1.693], [0.0, 2.25, 1.693], [4.5, 6.751, 1.693], [4.5, 2.25, 1.693], [0.0, 0.0, 3.384], [0.0, 4.501, 3.384], [4.5, 0.0, 3.384], [4.5, 4.501, 3.384], [6.75, 9.002, 4.854], [6.75, 4.501, 4.854], [2.25, 0.0, 4.854], [2.25, 4.501, 4.854], [6.75, 6.751, 6.324], [6.75, 2.25, 6.324], [2.25, 6.751, 6.324], [2.25, 2.25, 6.324], [-0.001, 6.813, 8.102], [0.006, 2.231, 8.056], [4.504, 6.701, 7.974], [4.488, 2.199, 7.968], [4.355, 4.443, 9.606], [4.536, 8.942, 9.626], [0.046, 4.496, 9.722], [8.906, 0.063, 9.894], [6.648, 4.459, 11.025], [2.35, 8.833, 11.143], [6.565, 0.329, 11.287], [2.319, 4.419, 11.299], [6.492, 6.868, 11.948], [2.716, 2.063, 12.547], [2.36, 6.694, 12.766], [0.027, 1.876, 13.37], [7.493, 4.176, 13.532], [8.685, 6.731, 13.935], [4.749, 6.639, 14.382], [6.723, 0.346, 14.813], [3.74, 1.636, 15.236], [6.986, 3.301, 15.968], [0.825, 2.575, 16.391], [0.237, 8.779, 16.777], [1.278, 5.35, 16.885], [3.058, 7.768, 16.942], [7.443, 6.017, 17.003], [5.932, 8.635, 17.728], [4.649, 5.443, 18.08], [5.329, 2.57, 18.207], [2.537, 1.989, 18.841], [8.209, 2.991, 18.997], [8.614, 0.182, 19.459], [1.982, 4.788, 19.503], [2.389, 7.699, 20.0], [8.14, 6.317, 20.0], [5.281, 6.982, 20.446], [4.701, 4.059, 21.081], [5.915, 0.84, 20.987], [3.061, 1.325, 21.584], [7.55, 3.647, 21.642], [0.184, 0.876, 22.274], [1.418, 4.094, 22.295], [0.799, 6.999, 22.711], [3.679, 7.603, 23.134], [6.923, 6.364, 23.152], [4.096, 4.735, 23.796], [6.485, 0.231, 23.783], [6.943, 3.08, 24.433], [3.681, 1.854, 24.395], [0.822, 2.479, 25.011], [0.17, 8.584, 25.367], [1.43, 5.379, 25.369], [7.538, 5.834, 25.976], [3.073, 8.12, 25.975], [4.721, 5.388, 26.461], [5.886, 8.597, 26.489]]}, "structure_relaxed_in_r2scan": {"lattice_angstrom": [[9.0, 0.0, 0.0], [0.0, 9.002, 0.0], [2.793, -1.811, 46.385]], "species": ["La", "S", "S", "La", "La", "S", "S", "La", "S", "S", "La", "La", "Se", "Se", "Se", "Se", "La", "Se", "Cd", "Cd", "Cd", "Cd", "Te", "Te", "Te", "Te", "Cd", "Cd", "Cd", "Cd", "Se", "Se", "Se", "Se", "Cd", "Cd", "Cd", "Cd", "Te", "Te", "Te", "Te", "Cd", "Cd", "Cd", "Cd", "Se", "Se", "Se", "Se", "Cd", "Cd", "Cd", "Cd", "Te", "Te", "Te", "Te", "Cd", "Cd", "Cd", "Cd", "Se", "Se", "Se", "Se", "Cd", "Cd", "Cd", "Cd", "Te", "Te", "Te", "Te", "Cd", "Cd", "Cd", "Cd", "Se", "Se", "Se", "Se", "Cd", "Cd", "Cd", "Te", "Cd", "Te", "Te", "La", "Te", "S", "La", "S", "S", "La", "La", "S", "S", "La", "S", "S", "La", "La", "S", "S", "La", "S", "S", "La", "La", "S", "S", "La", "S", "S", "La", "La", "S", "S", "La", "S", "S", "La", "La", "S", "S"], "cartesian_positions_angstrom": [[2.521, 4.282, -19.381], [5.447, 4.892, -18.844], [8.655, 3.675, -18.797], [6.02, 1.942, -18.159], [8.048, 6.612, -18.15], [8.693, 0.375, -17.804], [5.258, 8.174, -17.771], [2.428, 8.772, -17.128], [1.872, 5.882, -17.008], [3.371, 2.636, -16.838], [4.672, 5.341, -16.001], [0.549, 3.629, -15.768], [6.609, 2.773, -15.355], [7.544, 6.083, -15.321], [3.874, 7.81, -14.541], [1.22, 1.041, -14.389], [4.223, 1.686, -14.084], [2.711, 4.352, -13.727], [7.685, 0.989, -13.402], [6.565, 7.574, -13.164], [2.513, 6.737, -12.396], [1.825, 2.532, -11.85], [0.014, 6.843, -11.18], [4.885, 6.68, -10.91], [4.43, 2.127, -10.901], [8.342, 2.379, -10.822], [-0.01, 0.007, -9.356], [-0.014, 4.733, -9.297], [4.528, 4.454, -9.235], [4.512, 8.868, -9.183], [6.782, 8.993, -7.766], [6.767, 4.512, -7.762], [2.215, -0.006, -7.815], [2.24, 4.507, -7.829], [6.75, 6.751, -6.324], [6.75, 2.25, -6.324], [2.25, 6.751, -6.324], [2.25, 2.25, -6.324], [0.0, 6.751, -4.631], [0.0, 2.25, -4.631], [4.5, 6.751, -4.631], [4.5, 2.25, -4.631], [0.0, 0.0, -2.94], [0.0, 4.501, -2.94], [4.5, 0.0, -2.94], [4.5, 4.501, -2.94], [6.75, 9.002, -1.47], [6.75, 4.501, -1.47], [2.25, 0.0, -1.47], [2.25, 4.501, -1.47], [6.75, 6.751, 0.0], [6.75, 2.25, 0.0], [2.25, 6.751, 0.0], [2.25, 2.25, 0.0], [0.0, 6.751, 1.693], [0.0, 2.25, 1.693], [4.5, 6.751, 1.693], [4.5, 2.25, 1.693], [0.0, 0.0, 3.384], [0.0, 4.501, 3.384], [4.5, 0.0, 3.384], [4.5, 4.501, 3.384], [6.75, 9.002, 4.854], [6.75, 4.501, 4.854], [2.25, 0.0, 4.854], [2.25, 4.501, 4.854], [6.75, 6.751, 6.324], [6.75, 2.25, 6.324], [2.25, 6.751, 6.324], [2.25, 2.25, 6.324], [0.001, 6.806, 8.092], [0.007, 2.238, 8.05], [4.502, 6.681, 7.97], [4.487, 2.202, 7.968], [4.374, 4.434, 9.637], [4.531, 8.928, 9.614], [0.048, 4.498, 9.733], [8.89, 0.06, 9.879], [6.66, 4.486, 11.046], [2.334, 8.836, 11.114], [6.563, 0.342, 11.24], [2.316, 4.419, 11.292], [6.492, 6.902, 11.98], [2.681, 2.058, 12.554], [2.357, 6.712, 12.762], [0.014, 1.841, 13.414], [7.519, 4.161, 13.56], [8.683, 6.734, 13.942], [4.732, 6.627, 14.368], [6.708, 0.332, 14.913], [3.738, 1.647, 15.215], [6.985, 3.311, 15.991], [0.836, 2.578, 16.44], [0.212, 8.79, 16.816], [1.299, 5.363, 16.914], [3.041, 7.783, 16.988], [7.47, 6.027, 17.067], [5.915, 8.654, 17.735], [4.659, 5.466, 18.093], [5.337, 2.589, 18.261], [2.549, 1.997, 18.845], [8.218, 3.0, 19.018], [8.579, 0.181, 19.524], [2.005, 4.792, 19.56], [2.383, 7.71, 19.978], [8.171, 6.321, 20.014], [5.279, 6.962, 20.509], [4.687, 4.037, 21.077], [5.924, 0.833, 20.987], [3.076, 1.259, 21.608], [7.539, 3.771, 21.663], [0.23, 0.887, 22.278], [1.395, 4.04, 22.303], [0.804, 6.984, 22.692], [3.712, 7.6, 23.105], [6.906, 6.377, 23.134], [3.947, 4.738, 23.758], [6.624, 0.225, 23.754], [6.938, 3.082, 24.424], [3.703, 1.85, 24.402], [0.826, 2.48, 24.937], [0.207, 8.575, 25.345], [1.393, 5.399, 25.338], [7.504, 5.777, 25.906], [3.108, 8.18, 25.891], [4.684, 5.396, 26.429], [5.92, 8.588, 26.473]]}}], "notes_on_the_results": {"notes": ["in cell 1 the two interfaces together are rich in the semiconductor's anions, as the search could choose among a face's endings and add atoms; a real contact with fewer to draw on could have another barrier", "at electron barriers under 0.14 eV the Fermi level is inside r²SCAN's own conduction band, whose electrons may hold the barrier up", "a negative interface energy may mean that the two crystals gain by reacting, or may come from where a free chemical potential was put in its range. The barrier is that of the arrangements found, and another search could give a different one", "the search could add or remove atoms at the chemical potentials given, as if from a reservoir, and the interface energy includes what that gained; had the two crystals been their only source, with pure elements left over or the alloy's proportions shifted, the same cells would give 0.88 J/m², or less if those elements reacted in turn", "along (001) this ordered alloy is a stack of pure planes, and the search tried only three of each face's four endings, so which parent compound's layer meets the contact, and a surplus of up to a plane, may come from that limit or from only a slight preference"]}, "run_times": ["structure search with the learned potential PET-MAD (127 atoms): 754 s on 16 vCPUs (AMD EPYC).", "r²SCAN relaxation in our DFT code (127 atoms): 429 s on 16 vCPUs (AMD EPYC).", "r²SCAN single point in our DFT code (127 atoms): 423 s on 60 vCPUs (AMD EPYC)."]}